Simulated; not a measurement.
{"formula": "Ba3Pb2(BO3)3Cl", "space_group": "C222_1", "property": "refractive index and optical absorption", "method": {"name": "r²SCAN by independent particles, moved to HSE06's gap, without excitons, local fields, phonons or spin–orbit coupling", "program": "dft", "known_error": "In our tests on 54 crystals with direct gaps over 1.2 eV, it missed the refractive index measured below the gap by 3% on average, while Abbe numbers were about a quarter too high, and absorption near the edge was often only half the measured."}, "notes": ["If p, d or f levels of Pb form a band edge, spin–orbit coupling mixes them, which can brighten a weak or forbidden transition, though not one that parity forbids, and can shrink the spread between polarisations.", "The onsets share the error of HSE06's gap. In our tests on ten halides of Tl or Pb, HSE06 without spin–orbit coupling missed the measured gap by 0.3 eV on average, either way.", "In our tests on five halides of Tl or Pb, HSE06's gap with the coupling was 0.4 to 1.0 eV narrower than the measured one.", "The remaining notes are on the crystal's structure and ground state.", "The gap in r²SCAN is typically 20 to 30% too narrow, by our tests.", "With spin–orbit coupling a gap in r²SCAN is usually too narrow, so it needn't be nearer the real one than the gap without."], "caution": "Some of these results are doubtful; see the notes after them.", "values": {"refractive_index_at_long_wavelengths": 1.9, "electronic_permittivity": 3.6, "refractive_index_at_589_nm": 1.94, "refractive_index_at_589_nm_by_polarisation": {"along a": 1.94, "along b": 1.94, "along c": 1.93}, "birefringence_at_long_wavelengths": 0.015, "birefringence_at_589_nm": 0.015, "abbe_number": 30, "onset_of_direct_absorption_at_1_per_μm_eV": 4.72, "onset_above_band_gap_eV": 0.27, "onset_of_direct_absorption_at_10_per_μm_eV": 5.01, "direct_absorption_at_589_nm_per_μm": 0, "efficiency_of_an_ideal_solar_cell_0.5_μm_thick_by_direct_absorption_percent": 0.0}, "structure": {"cell": {"a": 10.508, "b": 14.358, "c": 7.968}, "sites": [["Ba", "4a", 0.2347, 0, 0], ["Ba", "4b", 0, 0.3484, 0.25], ["Ba", "4b", 0, 0.6437, 0.25], ["Pb", "8c", 0.1468, 0.1206, 0.4227], ["B", "4a", 0.6241, 0, 0], ["B", "8c", 0.2093, 0.2166, 0.0429], ["O", "4a", 0.493, 0, 0], ["O", "8c", 0.1331, 0.1623, 0.1448], ["O", "8c", 0.163, 0.3016, 0.9888], ["O", "8c", 0.1714, 0.3129, 0.4953], ["O", "8c", 0.1883, 0.4917, 0.8482], ["Cl", "4b", 0, 0.9421, 0.25]], "relaxed_in": "r²SCAN", "starting_structure": "a measured one from the Crystallography Open Database"}, "ground_state": {"method": "r²SCAN", "program": "dft", "energy_above_hull_meV_per_atom": 0, "magnetic_order": "none"}, "notes_on_the_results": {"notes": ["Every transition is moved up by 0.59 eV, which makes the least direct gap 4.44 eV, as in HSE06. That is also its band gap.", "The transition across r²SCAN's least direct gap, at Γ, is weak: its Kane energy 2|p|²/m is 0.18 eV, as a mean over polarisations (0.53 along a, 0.00 along b and 0.00 along c). The first transition at that point whose mean Kane energy is 1 eV or more lies 0.45 eV higher.", "Some polarisation reaches 1 per μm at 4.66 eV, and at 4.77 eV all of them do, a spread of 0.11 eV. By axis, it is first reached at 4.69 eV along a, 4.77 eV along b and 4.66 eV along c.", "Up to 11 eV, the mean ε₂, smoothed, has peaks of 3.9 at 6.9 eV and 4.0 at 8.2 eV.", "Spin–orbit coupling, which is left out, narrows the least direct gap by 0.49 eV, and may move the onsets by as much."]}, "run_times": {"this_property": ["HSE06 single point with band energies (36 atoms, 3×3×3 k-mesh, bands at 5 k-points): 88 s on 32 vCPUs (AMD EPYC).", "r²SCAN single point with independent-particle optics (36 atoms, 36 k-points, 151 empty bands): 51 min on 4 vCPUs (AMD EPYC).", "r²SCAN single point with independent-particle optics (36 atoms, 36 k-points, 1 k-point for the optics, 97 empty bands): 34 s on 16 vCPUs (AMD EPYC).", "Together these used 4.3 vCPU-hours."]}}